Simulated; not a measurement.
{"formula": "Bi", "space_group": "Cmce", "property": "electron–phonon coupling and superconductivity", "method": {"name": "An attempt at harmonic phonons and their coupling to the electrons by linear response in r²SCAN, without spin–orbit coupling", "program": "dft", "known_error": "In our tests, several metals that have been made had an imaginary phonon in PBEsol, and of the 48 that didn't, three had one in r²SCAN."}, "notes": ["The run wasn't on the structure given, but on the one to which it relaxes again in r²SCAN without dispersion forces."], "caution": "The crystal's structure or ground state is in some doubt; see the notes after the results.", "values": {"electron_phonon_coupling_lambda": null, "superconducting_temperature_K": null}, "structure": {"cell": {"a": 11.598, "b": 6.644, "c": 6.58}, "sites": [["Bi", "8d", 0.1999, 0, 0], ["Bi", "8f", 0, 0.1873, 0.3422]], "relaxed_in": "r²SCAN+rVV10", "starting_structure": "a calculated one from the Materials Project"}, "ground_state": {"method": "r²SCAN+rVV10", "program": "dft", "energy_above_hull_meV_per_atom": 123, "magnetic_order": "none"}, "notes_on_the_results": {"notes": ["No value is given. r²SCAN relaxes it to a rather different crystal.", "In r²SCAN it has an imaginary harmonic phonon, of 13.9i meV at Γ. The crystal may distort, or be held by its atoms' own motion, or the functional may be wrong. In that phonon, Bi has 100% of the atoms' mean square displacement. Of the mean square motion between Bi and its nearest neighbours (Bi), 33% is along the bonds and the rest across them.", "The remaining notes are on the crystal's structure and ground state.", "Started from a learned potential's guess instead, DFT relaxes the crystal into another form, with space group Fmmm and 33.08 Å³ per atom, which is 44 meV per atom lower.", "The crystal lies 123 meV per atom above another structure of this formula, a measured one (COD 9009658) in space group R-3m."]}, "run_times": {"this_property": ["r²SCAN single point (8 atoms, 36 k-points): 4 s on 4 vCPUs (AMD EPYC).", "r²SCAN relaxation, 4 runs (8 atoms): from 8 s (128 k-points, 4 steps) to 35 s (144 k-points, 15 steps) on 16 vCPUs (AMD EPYC), summing to 70 s.", "r²SCAN DFPT electron–phonon coupling with its ground state, Boltzmann resistivity and Eliashberg equations, stopped early after an imaginary phonon (8 atoms, 108 k-points, 4-point q-mesh): 2.9 min on 60 vCPUs (Intel Xeon).", "Together these used 3.2 vCPU-hours."]}}